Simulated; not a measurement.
{"formula": "Mg2MnO4", "space_group": "Cmmm", "property": "Bader charges", "method": {"name": "r²SCAN+U (U = 1.7 eV on Mn), with Bader's analysis of the density", "program": "our DFT code", "known_error": "In our tests on over 100 crystals, our DFT code's and VASP's mean charges of an element differed by 0.01 e in the median, and by about 0.3 e at most, in perchlorates, where our DFT code's match a calculation with all the electrons."}, "notes": ["Sites are numbered by element in the order of the structure's list, and are given only where an element's atoms differ by 0.05 e or more.", "A Bader charge is not an oxidation state: in a salt it's usually smaller, and in an alloy it also counts how the atoms share the space.", "Our own script averages the atoms' charges, and gives any maximum of the density on a bond between two like atoms of a non-metal or metalloid to those atoms.", "The remaining notes are on the crystal's structure and ground state.", "In our tests on oxides, the gap in r²SCAN with a U missed measured ones by 0.5 eV on average, and was about as often too wide as too narrow.", "r²SCAN+U can choose the wrong magnetic order, or give one to a crystal that really has none."], "values": {"mean_charges_e": {"Mg": 1.76, "Mn": 1.96, "O": -1.37}, "charges_of_unlike_sites_e": {"O1": -1.25, "O2": -1.48}, "mean_basin_volumes_Å3": {"Mg": 4.6, "Mn": 6.6, "O": 14.1}}, "structure": {"cell": {"a": 5.943, "b": 8.339, "c": 2.906}, "sites": [["Mg", "4e", 0.25, 0.25, 0], ["Mn", "2c", 0.5, 0, 0.5], ["O", "4g", 0.289, 0, 0], ["O", "4j", 0, 0.2723, 0.5]], "relaxed_in": "r²SCAN+U (U = 1.7 eV on Mn)", "starting_structure": "a calculated one from the Alexandria database"}, "ground_state": {"method": "r²SCAN+U", "program": "our DFT code", "energy_above_hull_meV_per_atom": 9, "magnetic_order": "antiferromagnetic"}, "notes_on_the_results": {"notes": ["The remaining notes are on the crystal's structure and ground state.", "The crystal lies 9 meV per atom above another structure of this formula, one built by analogy with a form of Mg₂TiO₄, in space group P4_122."]}, "run_times": {"this_property": ["Our DFT code, r²SCAN+U single point with Bader charges (14 atoms, 270 k-points, spin-polarised): 17 s on 16 vCPUs (AMD EPYC)."]}}